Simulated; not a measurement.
{"formula": "LaBO3", "space_group": "R3m", "property": "spin–orbit splittings at the band edges", "method": {"name": "r²SCAN with spin–orbit coupling", "program": "dft", "known_error": "In our tests on 11 semiconductors with no atom heavier than tellurium, r²SCAN's split-off energies were typically 5% under the measured ones (in Carrier and Wei, arXiv:cond-mat/0403409), while its gaps are usually too narrow, and its spin splittings have had only one test against measurement (Sakano et al., arXiv:1205.3005)."}, "notes": ["The bands, and so the gap, were made self-consistent with spin–orbit coupling, with no atom moved.", "Coordinates of k are in the reciprocal axes of the conventional cell.", "The remaining notes are on the crystal's structure and ground state.", "The gap in r²SCAN is typically 20 to 30% too narrow, by our tests."], "structure": {"cell": {"a": 5.126, "c": 8.057}, "sites": [["La", "3a", 0, 0, 0], ["B", "3a", 0, 0, 0.4484], ["O", "9b", 0.1539, 0.8461, 0.4381]], "relaxed_in": "r²SCAN", "starting_structure": "a calculated one from the Open Quantum Materials Database"}, "values": {"r²SCAN_gap_without_the_coupling_eV": 4.4, "r²SCAN_gap_with_the_coupling_eV": 4.4, "valence_top_at": "zone-boundary point k = (0, 0, 1.5)", "conduction_bottom_at": "Γ", "valence_spin_splitting_meV": 0, "valence_spin_splitting_coefficient_α_eV_Å": "under 0.05", "conduction_spin_splitting_meV": 0, "conduction_spin_splitting_coefficient_α_eV_Å": "under 0.05"}, "ground_state": {"method": "r²SCAN", "program": "dft", "energy_above_hull_meV_per_atom": 81, "magnetic_order": "none"}, "notes_on_the_results": {"notes": ["Without the coupling, neither edge is a threefold level that lies clear of the other bands, so no split-off energy is given.", "Spins at the valence edge: the band's two branches lie within 1 meV of each other. Near the zone-boundary point k = (0, 0, 1.5) they have no splitting that is linear in k, or one with a coefficient under 0.05 eV Å.", "Spins at the conduction edge: the band's two branches lie within 1 meV of each other. Near Γ they have no splitting that is linear in k, or one with a coefficient under 0.05 eV Å. The fit gives about 0.010, which is too small to be resolved here.", "The remaining notes are on the crystal's structure and ground state.", "The crystal lies 81 meV per atom above another structure of this formula, a measured one (COD 2208746) in space group Pnma."]}, "run_times": {"this_property": ["r²SCAN+SOC single point with band energies (5 atoms, 175 k-points, with a search for the band edges over many further k-points): 17 s on 4 vCPUs (Intel Xeon)."]}}